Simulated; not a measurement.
{"formula": "Cd(C2H6OS)2(SCN)2", "space_group": "P-1", "property": "orbital make-up of the electronic states", "method": {"name": "r²SCAN+rVV10, with Löwdin's projections of the states", "program": "our DFT code", "known_error": "In our tests on 61 crystals, our DFT code and VASP agreed within 0.05 eV on a centre and 1 point on a share nine times in ten, but another choice of orbitals often changes a share by 10 to 60% of itself, and typically moves a centre by 0.1 eV, or by 0.3 for an early metal's d and 0.7 for a metal's p."}, "notes": ["Our DFT code projects the states on free atoms' orbitals, made orthogonal by Löwdin's method, and our own script averages over energy, so counts and shares are approximate.", "A shell's centre is the mean energy of the middle 80% of its filled states, over all its element's atoms, and its marks are the means around their 10% and 90% points. Its count includes its share of the bonds, so a formally empty shell has one too.", "What a shell has below the lowest energy that is counted, as in the 2s bands of N, O and F, is left out, so its count can be short.", "In our tests against measurement (in arXiv:1505.05245 and arXiv:2007.11150), r²SCAN put the d states of Zn and Cd 1.6 to 3.2 eV too high.", "Energies are from the valence-band top, and states are counted down to −12 eV, or −17 for Cd 4d. A shell may have gaps between its marks, so its centre is a mean and needn't be a level. Weight in a distant band can pull a mark far out, and the centre too.", "The shares of the highest filled and the lowest empty state are means over any states that are degenerate with them. Those within 0.3 eV can differ, since a flatter band nearby can outweigh that state.", "The remaining notes are on the crystal's structure and ground state.", "The gap in r²SCAN+rVV10 is typically 20 to 30% too narrow, by our tests."], "caution": "Some of these results are doubtful; see the notes after them.", "values": {"filled_shells": {"N 2p": {"electrons_per_atom": 3.8, "centre_eV": -3.22, "lower_mark_eV": -6.3, "upper_mark_eV": -0.4}, "H 1s": {"electrons_per_atom": 0.6, "centre_eV": -5.21, "lower_mark_eV": -8.5, "upper_mark_eV": -3.3}, "Cd 4d": {"electrons_per_atom": 10.0, "centre_eV": -6.79, "lower_mark_eV": -7.6, "upper_mark_eV": -4.9}, "C 2p": {"electrons_per_atom": 3.0, "centre_eV": -4.75, "lower_mark_eV": -6.7, "upper_mark_eV": -2.8}, "O 2p": {"electrons_per_atom": 4.9, "centre_eV": -3.01, "lower_mark_eV": -6.8, "upper_mark_eV": -0.4}, "S 3p": {"electrons_per_atom": 3.5, "centre_eV": -2.89, "lower_mark_eV": -6.4, "upper_mark_eV": -0.2}}, "shares_within_0.3_eV_of_the_valence_band_top_percent": {"S 3p": 52, "O 2p": 19, "N 2p": 15, "C 2p": 5, "Cd 4d": 2, "H 1s": 1, "the rest": 6}, "shares_within_0.3_eV_of_the_conduction_band_bottom_percent": {"C 2p": 19, "N 2p": 13, "S 3p": 12, "H 1s": 3, "O 2p": 3, "the rest": 50}, "shares_of_the_highest_filled_state_percent": {"S 3p": 59, "N 2p": 16, "O 2p": 13, "C 2p": 4, "Cd 4d": 3, "H 1s": 1, "the rest": 4}, "shares_of_the_lowest_empty_state_percent": {"C 2p": 20, "N 2p": 14, "S 3p": 10, "H 1s": 4, "O 2p": 3, "the rest": 49}}, "structure": {"cell": {"a": 5.837, "b": 7.786, "c": 8.081, "alpha": 112.37, "beta": 103.79, "gamma": 95.83}, "sites": [["N", "2i", 0.2532, 0.8104, 0.897], ["H", "2i", 0.0358, 0.7978, 0.5293], ["H", "2i", 0.1573, 0.435, 0.5891], ["H", "2i", 0.1198, 0.6043, 0.3608], ["H", "2i", 0.3203, 0.0752, 0.5406], ["H", "2i", 0.5257, 0.3003, 0.6869], ["H", "2i", 0.51, 0.1205, 0.772], ["Cd", "1a", 0, 0, 0], ["C", "2i", 0.0281, 0.332, 0.6006], ["C", "2i", 0.4078, 0.1806, 0.6843], ["C", "2i", 0.4116, 0.7742, 0.8327], ["O", "2i", -0.0069, 0.8984, 0.2345], ["S", "2i", 0.181, 0.2736, 0.7857], ["S", "2i", 0.3739, 0.284, 0.2615]], "relaxed_in": "r²SCAN+rVV10", "starting_structure": "a measured one from the Crystallography Open Database"}, "ground_state": {"method": "r²SCAN+rVV10", "program": "our DFT code", "energy_above_hull_meV_per_atom": 238, "magnetic_order": "none"}, "notes_on_the_results": {"notes": ["The rest of the states lies in shells that aren't named, such as most elements' outer s, or in no orbital, as between the atoms. At the conduction-band bottom it is so large that the named shells are a poor description. Most metals' empty p shells aren't projected on, so their neighbours' counts and shares take in part of that weight.", "The remaining notes are on the crystal's structure and ground state.", "Its volume ends 6% smaller than in the measured structure from which it began. The calculation leaves out thermal and zero-point expansion."]}, "run_times": {"this_property": ["Our DFT code, r²SCAN+rVV10 single point with density of states (27 atoms, 80 k-points, 640-point k-mesh for the density of states): 49 s on 16 vCPUs (AMD EPYC)."]}}